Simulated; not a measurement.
{"formula": "C10H12MnO4P", "space_group": "P-1", "property": "spin–orbit splittings at the band edges", "method": {"name": "r²SCAN with spin–orbit coupling", "program": "dft", "known_error": "In our tests on 11 semiconductors with no atom heavier than tellurium, r²SCAN's split-off energies were typically 5% under the measured ones (in Carrier and Wei, arXiv:cond-mat/0403409), while its gaps are usually too narrow, and its spin splittings have had only one test against measurement (Sakano et al., arXiv:1205.3005)."}, "notes": ["The bands, and so the gap, were made self-consistent with spin–orbit coupling, with no atom moved.", "The crystal has an inversion, which with time reversal keeps every level twofold, so no band's spins are split.", "Coordinates of k are in the reciprocal axes of the conventional cell.", "The remaining notes are on the crystal's structure and ground state.", "In a crystal of molecules, the gap in r²SCAN+rVV10 was typically 35 to 45% narrower than by G₀W₀ in our tests."], "values": {"r²SCAN_gap_without_the_coupling_eV": 3.36, "r²SCAN_gap_with_the_coupling_eV": 3.36, "valence_top_at": "zone-boundary point k = (0, 0.5, −0.5)", "conduction_bottom_at": "zone-boundary point k = (0.5, −0.5, 0)", "valence_spin_splitting_meV": 0, "valence_spin_splitting_coefficient_α_eV_Å": 0, "conduction_spin_splitting_meV": 0, "conduction_spin_splitting_coefficient_α_eV_Å": 0}, "structure": {"cell": {"a": 8.307, "b": 8.361, "c": 9.504, "alpha": 103.31, "beta": 114.25, "gamma": 102.96}, "sites": [["Mn", "2i", 0.084, 0.404, 0.1624], ["H", "2i", 0.1157, 0.7978, 0.2253], ["H", "2i", 0.1003, 0.8265, 0.5768], ["H", "2i", 0.1599, 0.0903, 0.4961], ["H", "2i", 0.2236, 0.1519, 0.707], ["H", "2i", 0.266, 0.8375, 0.5064], ["H", "2i", 0.3065, 0.9943, 0.0749], ["H", "2i", 0.3633, 0.9634, 0.8691], ["H", "2i", 0.3816, 0.0518, 0.2871], ["H", "2i", 0.3804, 0.7699, 0.7643], ["H", "2i", 0.414, 0.7375, 0.0756], ["H", "2i", 0.4685, 0.337, 0.6724], ["H", "2i", 0.491, 0.1509, 0.5621], ["C", "2i", 0.0195, 0.1857, 0.166], ["C", "2i", 0.0839, 0.529, 0.7844], ["C", "2i", 0.2494, 0.3651, 0.0904], ["C", "2i", 0.2557, 0.4945, 0.3794], ["C", "2i", 0.2433, 0.9029, 0.607], ["C", "2i", 0.2603, 0.0906, 0.6151], ["C", "2i", 0.3906, 0.8002, 0.1769], ["C", "2i", 0.39, 0.9035, 0.7694], ["C", "2i", 0.4107, 0.9905, 0.1893], ["C", "2i", 0.4607, 0.2024, 0.6619], ["P", "2i", 0.1439, 0.673, 0.1177], ["O", "2i", 0.0126, 0.9527, 0.827], ["O", "2i", 0.1833, 0.4776, 0.7478], ["O", "2i", 0.3526, 0.3416, 0.044], ["O", "2i", 0.356, 0.549, 0.5199]], "relaxed_in": "r²SCAN+rVV10", "starting_structure": "a measured one from the Crystallography Open Database"}, "ground_state": {"method": "r²SCAN+rVV10", "program": "dft", "energy_above_hull_meV_per_atom": 284, "magnetic_order": "none"}, "notes_on_the_results": {"notes": ["Without the coupling, neither edge is a threefold level that lies clear of the other bands, so no split-off energy is given.", "The remaining notes are on the crystal's structure and ground state.", "Its volume ends 9% smaller than in the measured structure from which it began. The calculation leaves out thermal and zero-point expansion."]}, "run_times": {"this_property": ["r²SCAN single point, 2 runs (56 atoms): 12 s (18 k-points) and 46 s (80 k-points) on 16 vCPUs (Intel Xeon).", "r²SCAN single point with band energies, 2 runs (56 atoms, 18 k-points): 16 s (bands at 52 k-points) and 61 s (bands at 97 k-points) on 16 vCPUs.", "r²SCAN+SOC single point with band energies (56 atoms, 18 k-points, with a search for the band edges over many further k-points): 34 s on 16 vCPUs (Intel Xeon).", "Together these used 45 vCPU-minutes."]}}